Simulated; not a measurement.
{"formula": "CuMn2Br6", "space_group": "Ibam", "property": "a calculation that gave no result", "of": {"calculation": "a fit to the energies of spin orders", "settings": {"transition": "Néel"}}, "method": {"name": "a fit to the energies of spin orders, for the crystal as relaxed in r²SCAN+U+rVV10 (U = 1.7 eV on Mn)", "program": "The DFT code for the ground state"}, "notes": ["The remaining notes are on the crystal's structure and ground state.", "r²SCAN binds monovalent Cu in halides too weakly against divalent Cu and the metal, by 0.3 to 0.5 eV for each Cu atom in our tests against measurement. So it makes the real CuCl, CuBr and CuI unstable, and halides with less Cu too stable.", "r²SCAN+U+rVV10 can choose the wrong magnetic order, or give one to a crystal that really has none."], "caution": "The crystal's structure or ground state is in some doubt; see the notes after the results.", "structure": {"cell": {"a": 6.631, "b": 13.614, "c": 11.873}, "sites": [["Cu", "4a", 0, 0, 0.25], ["Mn", "8j", 0.0857, 0.1796, 0], ["Br", "8j", 0.2138, 0.355, 0], ["Br", "16k", 0.2434, 0.1117, 0.1753]], "relaxed_in": "r²SCAN+U+rVV10 (U = 1.7 eV on Mn)", "starting_structure": "a calculated one from the Alexandria database"}, "ground_state": {"method": "r²SCAN+U+rVV10", "program": "dft", "energy_above_hull_meV_per_atom": 106, "magnetic_order": "antiferromagnetic"}, "notes_on_the_results": {"notes": ["The calculation in r²SCAN+U+rVV10 (U = 1.7 eV on Mn) gave no ordering temperature. The couplings were to be fitted to the energies of collinear orders. 13 runs were made, in cells of up to 36 atoms, of which 4 are left out, for moments that changed their sizes or directions. The k-meshes have 18 to 45 points. That leaves too few to fix the couplings, so there are no values. Spins that turn over or change size with their order don't follow a Heisenberg model.", "The remaining notes are on the crystal's structure and ground state.", "The crystal's relaxation moved far from the starting structure.", "The crystal's relaxation began in space group C2/c with 18 atoms in the primitive cell, and ended within 0.03 Å of the higher symmetry of space group Ibam.", "The crystal has moments on Cu, which has no U, and in our tests on such compounds the gap in r²SCAN+U+rVV10 was typically a third of HSE06's."]}, "run_times": {"this_calculation": ["r²SCAN+U+rVV10 single point, 13 runs (spin-polarised): from 13 s (18 atoms, 45 k-points) to 49 s (36 atoms, 24 k-points) on 16 vCPUs (Intel Xeon), summing to 6.6 min."]}}